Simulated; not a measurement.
{"formula": "AuAl7", "space_group": "Fm-3m", "property": "orbital make-up of the electronic states", "method": {"name": "r²SCAN, with Löwdin's projections of the states", "program": "our DFT code", "known_error": "In our tests on 61 crystals, our DFT code and VASP agreed within 0.05 eV on a centre and 1 point on a share nine times in ten, but another choice of orbitals often changes a share by 10 to 60% of itself, and typically moves a centre by 0.1 eV, or by 0.3 for an early metal's d and 0.7 for a metal's p."}, "notes": ["Our DFT code projects the states on free atoms' orbitals, made orthogonal by Löwdin's method, and our own script averages over energy, so counts and shares are approximate.", "A shell's centre is the mean energy of the middle 80% of its filled states, over all its element's atoms, and its marks are the means around their 10% and 90% points. Its count includes its share of the bonds, so a formally empty shell has one too.", "Energies are from the Fermi level, and states are counted down to −12 eV, or −17 for Al 3p. A shell may have gaps between its marks, so its centre is a mean and needn't be a level. Weight in a distant band can pull a mark far out, and the centre too.", "Densities of states are of both spins, and are converged to about 5%, except beside narrow peaks and in dips. Those at the Fermi level are averaged over about 0.1 eV, so beside a steep edge they take in its tail.", "The rest of the states lies in shells that aren't named, such as most elements' outer s, or in no orbital, as between the atoms. Most metals' empty p shells aren't projected on, so their neighbours' counts and shares take in part of that weight.", "These states are calculated without spin–orbit coupling, which would split Au 5d."], "values": {"filled_shells": {"Au 5d": {"electrons_per_atom": 9.5, "centre_eV": -6.08, "lower_mark_eV": -7.2, "upper_mark_eV": -3.9}, "Al 3p": {"electrons_per_atom": 2.1, "centre_eV": -4.64, "lower_mark_eV": -9.2, "upper_mark_eV": -0.9}}, "states_at_the_fermi_level_per_eV_per_atom": 0.28, "mean_states_per_eV_per_atom_in_ranges_from_the_fermi_level": {"−1.5 to 0 eV": 0.34, "−0.3 to 0 eV": 0.33, "0 to 0.3 eV": 0.23, "0 to 1.5 eV": 0.34}, "shares_at_the_fermi_level_percent": {"Al 3p": 58, "Au 5d": 3, "the rest": 39}, "states_at_the_fermi_level_per_eV_per_atom_of_its_element": {"Au 5d": 0.077, "Al 3p": 0.18}}, "structure": {"cell": {"a": 7.984}, "sites": [["Au", "4a", 0, 0, 0], ["Al", "4b", 0.5, 0.5, 0.5], ["Al", "24d", 0, 0.25, 0.25]], "relaxed_in": "r²SCAN", "starting_structure": "a calculated one from the Alexandria database"}, "ground_state": {"method": "r²SCAN", "program": "our DFT code", "energy_above_hull_meV_per_atom": 110, "magnetic_order": "none"}, "notes_on_the_results": {"notes": ["Within 1.5 eV of the Fermi level the density of states, per eV and atom and averaged over about 0.1 eV, is highest (0.41) at +1.20 eV. Within 1.5 eV of the Fermi level it is lowest (0.23) at +0.15 eV."]}, "run_times": {"this_property": ["Our DFT code, r²SCAN single point with density of states (8 atoms, 8×8×8 k-mesh, 14×14×14 k-mesh for the density of states): 14 s on 4 vCPUs (AMD EPYC)."]}}